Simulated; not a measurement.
{"formula": "TaMnRuPt", "space_group": "Pmmm", "property": "relaxed structure and formation energy", "method": {"name": "r²SCAN", "program": "dft", "known_error": "On magnetic metals in our tests, it missed measured formation enthalpies by 0.08 eV per atom and volumes by 2% on average. Its competing phases and elements may have used any of our builds. Put on one zero, their energies agreed within 0.13 meV per atom in nine of ten, but about one magnetic run in fifty ended in another state."}, "notes": ["A learned potential took the relaxation's first steps, and DFT finished it. No distortion of lower symmetry was looked for, except any that an order of spins or orbitals brings, so the crystal may be unstable against one.", "The values with spin–orbit coupling rest on a further run, with no atom moved and the spins started along c. All the others leave it out.", "The hull is built from a list of measured and predicted phases of these elements, in the same method. Most of those were relaxed by a learned potential and then loosely by DFT, which in a few left the potential's cell as it was.", "In our tests the cohesive energies of 22 transition metals missed by 0.4 eV per atom on average, and a compound carries its elements' errors in proportion.", "The states at the Fermi level are averaged over about 0.1 eV.", "Our list of phases has no other structure of this formula, so none was compared.", "r²SCAN can give a metal moments that are too large, or that the real one lacks, and can choose the wrong order."], "caution": "Some of these results are doubtful; see the notes after them.", "values": {"formation_energy_eV_per_atom": -0.508, "energy_above_hull_meV_per_atom": 86, "cohesive_energy_eV_per_atom": 6.3, "band_gap_eV": 0.0, "states_at_fermi_level_per_eV_per_atom": 0.52, "unenhanced_sommerfeld_coefficient_mJ_per_K2_per_mol_of_atoms": 1.22, "density_g_per_cm3": 14.76, "volume_Å3_per_atom": 14.96, "magnetic_order": "antiferromagnetic", "kind_of_order_is_decided_in_this_method": true, "net_moment_μB_per_formula_unit": 0.0, "formation_energy_with_spin_orbit_eV_per_atom": -0.51, "band_gap_with_spin_orbit_eV": 0.0, "states_at_fermi_level_with_spin_orbit_per_eV_per_atom": 0.51, "dimensions_of_bonding": 3, "is_polar": false, "nearest_neighbours_Å": {"Mn–Pt": 2.68, "Ta–Ru": 2.68}, "neighbours": {"Ta": "4 Ru at 2.68 Å, 4 Pt at 2.78 Å and 4 Mn at 2.87 Å [cuboctahedron]", "Mn": "4 Pt at 2.68 Å, 4 Ru at 2.78 Å and 4 Ta at 2.87 Å [cuboctahedron]", "Ru": "4 Ta at 2.68 Å, 4 Mn at 2.78 Å and 4 Pt at 2.87 Å [cuboctahedron]", "Pt": "4 Mn at 2.68 Å, 4 Ta at 2.78 Å and 4 Ru at 2.87 Å [cuboctahedron]"}, "shortest_distances_of_other_pairs_Å": {"Ta–Ta": 3.64, "Mn–Mn": 3.64, "Ru–Ru": 3.64, "Pt–Pt": 3.64}, "lowest_mixture_of_other_formulas": [{"formula": "MnPt", "space_group": "P4/mmm", "share_of_atoms": 0.5, "formation_energy_eV_per_atom": -0.76, "structure_is_from": "the Materials Project"}, {"formula": "TaRu", "space_group": "P2/m", "share_of_atoms": 0.5, "formation_energy_eV_per_atom": -0.429, "structure_is_from": "our own calculations"}], "energy_above_that_mixture_meV_per_atom": 86}, "structure": {"cell": {"a": 3.641, "b": 3.923, "c": 4.191}, "sites": [["Ta", "1a", 0, 0, 0], ["Mn", "1g", 0, 0.5, 0.5], ["Ru", "1f", 0.5, 0.5, 0], ["Pt", "1d", 0.5, 0, 0.5]], "relaxed_in": "r²SCAN", "before_relaxation": {"source": "a calculated one from the Alexandria database", "space_group": "Pmmm", "cell": {"a": 3.781, "b": 3.861, "c": 4.06}, "sites": [["Ta", "1a", 0, 0, 0], ["Mn", "1g", 0, 0.5, 0.5], ["Ru", "1f", 0.5, 0.5, 0], ["Pt", "1d", 0.5, 0, 0.5]]}}, "notes_on_the_results": {"notes": ["The formation energy is relative to bcc Ta, antiferromagnetic δ-Mn (lower in r²SCAN than its usual form), hcp Ru and fcc Pt.", "In its magnetic order, a distortion shifts atoms by up to 0.02 Å, which is averaged out in the structure that is given."]}, "run_times": {"relaxation_and_ground_state": ["The learned potential PET-OMat, first guess at the structure, which DFT may not use (4 atoms): 11 s on 4 vCPUs (AMD EPYC).", "r²SCAN single point, 15 runs (spin-polarised): from 7 s (4 atoms, 150 k-points) to 26 s (8 atoms, 360 k-points, light settings) on 4 vCPUs (AMD EPYC), summing to 4.0 min.", "r²SCAN single point, 6 runs (spin-polarised): from 11 s (16 atoms, 192 k-points, light settings) to 52 s (16 atoms, 896 k-points) on 16 vCPUs, summing to 2.1 min.", "r²SCAN relaxation, 7 runs (spin-polarised): from 12 s (4 atoms, 640 k-points, 6 steps) to 2.0 min (16 atoms, 896 k-points, 5 steps) on 16 vCPUs (AMD EPYC), summing to 4.0 min.", "r²SCAN single point with band energies (16 atoms, 896 k-points, bands at 198 k-points, spin-polarised): 86 s on 16 vCPUs (AMD EPYC).", "r²SCAN single point with density of states (16 atoms, 98 k-points, 784-point k-mesh for the density of states, spin-polarised): 32 s on 16 vCPUs (AMD EPYC).", "r²SCAN+SOC single point with density of states (16 atoms, 98 k-points, 784-point k-mesh for the density of states): 2.2 min on 16 vCPUs (AMD EPYC).", "Together these used 3.0 vCPU-hours."]}}